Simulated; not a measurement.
{"formula": "KNi2Se3", "space_group": "R-3m", "property": "spin–orbit splittings at the band edges", "method": {"name": "r²SCAN with spin–orbit coupling", "program": "dft", "known_error": "In our tests on 11 semiconductors with no atom heavier than tellurium, r²SCAN's split-off energies were typically 5% under the measured ones (in Carrier and Wei, arXiv:cond-mat/0403409), while its gaps are usually too narrow, and its spin splittings have had only one test against measurement (Sakano et al., arXiv:1205.3005)."}, "notes": ["The bands, and so the gap, were made self-consistent with spin–orbit coupling, with no atom moved.", "The crystal has an inversion, which with time reversal keeps every level twofold, so no band's spins are split.", "Coordinates of k are in the reciprocal axes of the conventional cell."], "values": {"r²SCAN_gap_without_the_coupling_eV": 0.51, "r²SCAN_gap_with_the_coupling_eV": 0.46, "valence_top_at": "zone-boundary point k = (0, 0.5, 1)", "conduction_bottom_at": "zone-boundary point k = (0, 0.5, 1)", "valence_spin_splitting_meV": 0, "valence_spin_splitting_coefficient_α_eV_Å": 0, "conduction_spin_splitting_meV": 0, "conduction_spin_splitting_coefficient_α_eV_Å": 0}, "structure": {"cell": {"a": 6.968, "c": 19.649}, "sites": [["K", "6c", 0, 0, 0.1986], ["Ni", "3a", 0, 0, 0], ["Ni", "9e", 0.5, 0, 0], ["Se", "18h", 0.1621, 0.8379, 0.6058]], "relaxed_in": "r²SCAN", "starting_structure": "a calculated one, made by putting other elements into a structure from the Materials Project or the Crystallography Open Database and relaxing it with the learned potential PET-OMat"}, "ground_state": {"method": "r²SCAN", "program": "dft", "energy_above_hull_meV_per_atom": 4, "magnetic_order": "none"}, "notes_on_the_results": {"notes": ["Without the coupling, neither edge is a threefold level that lies clear of the other bands, so no split-off energy is given.", "The remaining notes are on the crystal's structure and ground state.", "At its size, the gap in r²SCAN is typically 20 to 40% too narrow, by our tests, and can be under half the real one."]}, "run_times": {"this_property": ["r²SCAN+SOC single point with band energies (12 atoms, 4×4×4 k-mesh, with a search for the band edges over many further k-points): 30 s on 16 vCPUs (Intel Xeon)."]}}